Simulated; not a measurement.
{"formula": "Nb2VTe4", "space_group": "C2/m", "property": "plasma frequency and Fermi velocity", "method": {"name": "r²SCAN", "program": "The DFT code and BoltzTraP2 26.3.1", "known_error": "In our tests on 28 metals, its plasma frequencies missed the measured ones by 13% in the median and were mostly too high, most of all in the magnets Fe and FeSn, at 1.7 and 2.6 times the measured."}, "notes": ["BoltzTraP2 interpolated the bands from 868 irreducible k-points. The sums over the Fermi surface are at 300 K, without spin–orbit coupling, averaged over magnetic domains. The plasma frequency is Drude's, unscreened. All electrons are taken to have one mean free path λ, which isn't calculated. Correlations that make electrons heavier are left out.", "These are the figures of the magnetic order that is given, and can change much with that order.", "The remaining notes are on the crystal's structure and ground state.", "A non-collinear magnetic order, of which none was calculated, may be lower.", "r²SCAN can give a metal moments that are too large, or that the real one lacks, and can choose the wrong order."], "caution": "The crystal's structure or ground state is in some doubt; see the notes after the results.", "values": {"plasma_frequency_eV": 1.43, "rms_fermi_velocity_1e5_m_per_s": 2.12, "resistivity_times_mean_free_path_1e-16_ohm_m2": 56.1, "lowest_plasma_frequency_eV": 0.91, "highest_plasma_frequency_eV": 1.93, "resistivity_times_mean_free_path_along_best_axis_1e-16_ohm_m2": 34.9, "resistivity_times_mean_free_path_along_worst_axis_1e-16_ohm_m2": 107}, "structure": {"cell": {"a": 14.824, "b": 3.77, "c": 6.81, "beta": 116.12}, "sites": [["Nb", "4i", 0.255, 0, 0.3259], ["V", "2a", 0, 0, 0], ["Te", "4i", 0.1007, 0, 0.4477], ["Te", "4i", 0.3608, 0, 0.0222]], "relaxed_in": "r²SCAN", "starting_structure": "a calculated one from the Alexandria database"}, "ground_state": {"method": "r²SCAN", "program": "dft", "energy_above_hull_meV_per_atom": 9, "magnetic_order": "antiferromagnetic"}, "notes_on_the_results": {"notes": ["The plasma frequency is 1.93 eV along b, 1.25 along a and 0.91 normal to the ab plane, with a root mean square of 1.43. On their own k-mesh, these sums have 0.42 states per eV and atom at the Fermi level.", "The resistivity times λ is 34.9 × 10⁻¹⁶ Ω m² along b, 64.3 at 4° from a and 107 at 4° from the normal to the ab plane, with a harmonic mean of 56.1.", "The remaining notes are on the crystal's structure and ground state.", "In its magnetic order, a distortion shifts atoms by up to 0.02 Å, which is averaged out in the structure that is given."]}, "run_times": {"this_property": ["r²SCAN single point with band energies, 6 runs (14 atoms, 320 k-points, spin-polarised): from 74 s (bands at 361 k-points) to 1.8 min (bands at 320 k-points) on 16 vCPUs (AMD EPYC), summing to 8.6 min.", "BoltzTraP2, band interpolation and Boltzmann transport, 3 runs (14 atoms, 10 bands): from 4 s (110 irreducible k-points) to 7 s (868 irreducible k-points) on 4 vCPUs (AMD EPYC), summing to 16 s.", "Together these used 2.3 vCPU-hours."]}}